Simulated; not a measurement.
{"formula": "Na2Mg(CO3)2", "space_group": "R-3", "property": "the elastic constants, and the bulk, shear and Young's moduli, in a hybrid", "method": {"name": "small strains in a hybrid, starting from the crystal as relaxed in B3LYP", "program": "dft", "run_in": "B3LYP", "as_run": ["The DFT code strained the relaxed crystal in B3LYP. Its stresses are corrected for a coarse k-mesh by runs of r²SCAN."], "by_quantity": ["bulk modulus: B3LYP, Hill's mean"], "in_general": "The crystal is strained slightly along each independent direction, in the hybrid that relaxed it and its own magnetic order. Each cell's atoms are relaxed on a coarse k-mesh, and r²SCAN's change of stress on a fine one corrects for that, except in a magnetic or correlated insulator, or where a strain nearly closes r²SCAN's gap. The moduli are Hill's means at 0 K. The DFT code relaxes the crystal and each strained cell's atoms, and gives the stresses. Our own scripts combine them and fit the constants."}, "notes": ["The DFT code strained the relaxed crystal in B3LYP. Its stresses are corrected for a coarse k-mesh by runs of r²SCAN."], "caution": "Some of these results are doubtful; see the notes after them.", "values": {"bulk_modulus_in_GPa": 67, "shear_modulus_in_GPa": 37, "Young's_modulus_in_GPa": 93}, "structure": {"cell": {"a": 4.951, "c": 16.599}, "sites": [["Na", "6c", 0, 0, 0.1991], ["Mg", "3a", 0, 0, 0], ["C", "6c", 0, 0, 0.409], ["O", "18f", 0.0451, 0.4516, 0.2564]], "relaxed_in": "B3LYP", "starting_structure": "a measured one from the Crystallography Open Database"}, "notes_on_the_results": {"notes": ["Elastic constants in GPa (atoms relaxed under strains of about 1%, x along a and y in the plane of a and b): C₁₁ = 174, C₁₂ = 45.6, C₁₃ = 24.0, C₃₃ = 97.3, C₄₄ = 20.1, C₁₄ = −11.8, C₁₅ = 4.1.", "A polycrystal, by Hill's mean: bulk modulus 66.8 GPa, shear modulus 36.8 GPa, Young's modulus 93.3 GPa, Poisson's ratio 0.27. The crystal is so anisotropic that the mean is only a rough guide, since Reuss's and Voigt's bounds put the shear modulus between 29.4 and 44.2 GPa.", "Held at B3LYP's lattice and not its own, and with its atoms relaxed, r²SCAN gives a bulk modulus of 63.1 GPa and a shear modulus of 37.7 GPa."]}, "run_times": {"this_calculation": ["r²SCAN relaxation in a fixed cell for the elastic constants, 5 runs (11 atoms, 196 k-points): from 6 s to 10 s (both of those: 5 steps) on 16 vCPUs (AMD EPYC), summing to 44 s.", "B3LYP relaxation in a fixed cell for the elastic constants, 4 runs (11 atoms, 25 k-points): from 7 s (4 steps) to 15 s (5 steps) on 16 vCPUs, summing to 38 s.", "r²SCAN single point for the elastic constants, 8 runs (11 atoms): from 5 s (25 k-points) to 15 s (196 k-points) on 4 vCPUs (Intel Xeon), summing to 88 s.", "Together these used 28 vCPU-minutes."]}}